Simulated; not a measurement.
{"formula": "FrLiCdO2", "space_group": "C2/m", "property": "spin–orbit splittings at the band edges", "method": {"name": "r²SCAN with spin–orbit coupling", "program": "dft", "known_error": "In our tests on 11 semiconductors with no atom heavier than tellurium, r²SCAN's split-off energies were typically 5% under the measured ones (in Carrier and Wei, arXiv:cond-mat/0403409), while its gaps are usually too narrow, and its spin splittings have had only one test against measurement (Sakano et al., arXiv:1205.3005)."}, "notes": ["The bands, and so the gap, were made self-consistent with spin–orbit coupling, with no atom moved.", "The crystal has an inversion, which with time reversal keeps every level twofold, so no band's spins are split.", "Coordinates of k are in the reciprocal axes of the conventional cell.", "The remaining notes are on the crystal's structure and ground state.", "Nearly all the compounds of Fr from which the hull is built are copies of like elements' compounds, so a missing competing phase is likelier than usual.", "The gap of an oxide of Zn, Cd, In or tetravalent Sn in r²SCAN is often half the real one."], "structure": {"cell": {"a": 11.558, "b": 3.726, "c": 8.587, "beta": 101.35}, "sites": [["Fr", "4i", 0.1581, 0, 0.1476], ["Li", "4i", 0.1886, 0, 0.5432], ["Cd", "4i", 0.4524, 0, 0.3307], ["O", "4i", 0.1308, 0, 0.7653], ["O", "4i", 0.3605, 0, 0.5503]], "relaxed_in": "r²SCAN", "starting_structure": "a guess, made by putting other elements into another crystal's structure, with its cell estimated from like compounds, by learned potentials and a fit to DFT's volumes"}, "values": {"r²SCAN_gap_without_the_coupling_eV": 1.69, "r²SCAN_gap_with_the_coupling_eV": 1.69, "valence_top_at": "near k = (0.63, 0, 0)", "conduction_bottom_at": "Γ", "valence_spin_splitting_meV": 0, "valence_spin_splitting_coefficient_α_eV_Å": 0, "conduction_spin_splitting_meV": 0, "conduction_spin_splitting_coefficient_α_eV_Å": 0}, "ground_state": {"method": "r²SCAN", "program": "dft", "energy_above_hull_meV_per_atom": 0, "magnetic_order": "none"}, "notes_on_the_results": {"notes": ["Without the coupling, neither edge is a threefold level that lies clear of the other bands, so no split-off energy is given."]}, "run_times": {"this_property": ["r²SCAN+SOC single point with band energies (10 atoms, 60 k-points, with a search for the band edges over many further k-points): 2.6 min on 16 vCPUs (Intel Xeon)."]}}